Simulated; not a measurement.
{"formula": "K6InF12", "space_group": "R-3", "property": "relaxed structure and formation energy", "method": {"name": "r²SCAN", "program": "dft", "known_error": "On oxides and halides in our tests, it missed measured formation enthalpies by 0.07 eV per atom and volumes by 1% on average. Its competing phases and elements may have used any of our builds. Put on one zero, their energies agreed within 0.13 meV per atom in nine of ten, but about one magnetic run in fifty ended in another state."}, "notes": ["A learned potential took the relaxation's first steps, and DFT finished it. No distortion of lower symmetry was looked for, except any that an order of spins or orbitals brings, so the crystal may be unstable against one.", "The hull is built from a list of measured and predicted phases of these elements, in the same method. Most of those were relaxed by a learned potential and then loosely by DFT, which in a few left the potential's cell as it was.", "A label such as F1 counts that element's sites, in the structure's order.", "The formation energy is relative to bcc K, tetragonal In and F₂ molecules.", "Our list of phases has no other structure of this formula, so none was compared.", "Where the moments lie on non-metals, the gap in r²SCAN can be far narrower than a hybrid functional's.", "r²SCAN can choose the wrong magnetic order, or give one to a crystal that really has none."], "caution": "Some of these results are doubtful; see the notes after them.", "values": {"formation_energy_eV_per_atom": -2.51, "energy_above_hull_meV_per_atom": 36, "cohesive_energy_eV_per_atom": 3.46, "band_gap_eV": 1.71, "gap_is_direct": true, "least_direct_gap_eV": 1.71, "density_g_per_cm3": 2.65, "volume_Å3_per_atom": 19.03, "magnetic_order": "ferromagnetic", "kind_of_order_is_decided_in_this_method": false, "net_moment_μB_per_formula_unit": 3.0, "dimensions_of_bonding": 3, "is_polar": false, "nearest_neighbours_Å": {"F–F": 1.97, "In–F": 2.09, "K–F": 2.59}, "neighbours": {"K": "7 F at 2.59 to 2.75 Å", "In": "6 F at 2.09 Å [InF₆ octahedron, angles 86 to 94°]", "F1": "1 In at 2.09 Å and 3 K (1 at 2.59, 1 at 2.62 and 1 at 2.71 Å)", "F2": "1 F at 1.97 Å and 4 K at 2.64 to 2.75 Å"}, "shortest_distances_of_other_pairs_Å": {"K–In": 3.78, "K–K": 3.79}, "lowest_mixture_of_other_formulas": [{"formula": "K3InF6", "space_group": "P2_1/c", "share_of_atoms": 0.526, "formation_energy_eV_per_atom": -2.995, "structure_is_from": "OQMD"}, {"formula": "KF2", "space_group": "I4/mmm", "share_of_atoms": 0.474, "formation_energy_eV_per_atom": -2.048, "structure_is_from": "our own calculations"}], "energy_above_that_mixture_meV_per_atom": 36}, "structure": {"cell": {"a": 11.059, "c": 10.243}, "sites": [["K", "18f", 0.0576, 0.4818, 0.3231], ["In", "3a", 0, 0, 0], ["F", "18f", 0.0385, 0.1757, 0.8914], ["F", "18f", 0.0697, 0.4928, 0.0546]], "relaxed_in": "r²SCAN", "before_relaxation": {"source": "a calculated one from the Alexandria database", "space_group": "R-3", "cell": {"a": 11.238, "c": 10.475}, "sites": [["K", "18f", 0.0592, 0.4833, 0.3258], ["In", "3a", 0, 0, 0], ["F", "18f", 0.0386, 0.1761, 0.8928], ["F", "18f", 0.0699, 0.4939, 0.0559]]}}, "notes_on_the_results": {"notes": ["The lowest orders that were compared lie within 1 meV per magnetic atom of each other, so in this method the crystal would order only below about 10 K, if at all, unless other pairs of spins couple more strongly.", "The relaxed crystal is itself among the listed phases, one from Alexandria.", "The magnetic order is undecided, since the lowest states are too close to rank with confidence.", "The band gap is direct, at the zone-boundary point k = (0, 1, 0.5). Both edges of the gap belong to the minority spin. The valence bands are as high at the zone-boundary point k = (0.5, 0.5, 0), to within 0.01 eV. Here k is in the reciprocal axes of the conventional cell."]}, "run_times": {"relaxation_and_ground_state": ["The learned potential PET-MAD, first guess at the structure, which DFT may not use (19 atoms): 10 s on 4 vCPUs (Intel Xeon).", "r²SCAN single point, 8 runs: from 14 s (19 atoms, 3×3×3 k-mesh, spin-polarised, light settings) to 35 s (38 atoms, 9 k-points, spin-polarised, light settings) on 4 vCPUs (Intel Xeon), summing to 2.8 min.", "r²SCAN single point, 10 runs (spin-polarised): from 10 s (38 atoms, 9 k-points, light settings) to 47 s (38 atoms, 64 k-points) on 16 vCPUs, summing to 3.8 min.", "r²SCAN relaxation (19 atoms, 54 k-points, spin-polarised, 6 steps): 21 s on 16 vCPUs (Intel Xeon).", "r²SCAN single point (19 atoms, 3×3×3 k-mesh, spin-polarised, light settings): 1.7 min on 4 vCPUs (Intel Xeon).", "r²SCAN single point, 5 runs (19 atoms, 3×3×3 k-mesh, spin-polarised, light settings): 12 to 44 s each on 16 vCPUs, summing to 2.5 min.", "r²SCAN single point with band energies, 2 runs (19 atoms, 128 k-points, spin-polarised): 20 s (bands at 10 k-points) and 36 s (bands at 32 k-points) on 16 vCPUs (Intel Xeon).", "Together these used 2.3 vCPU-hours."]}}